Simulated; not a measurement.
{"formula": "SrSe3", "space_group": "Pc", "property": "band gap under pressure", "method": {"name": "r²SCAN+rVV10, from cells of slightly less and more volume with the shape and atoms relaxed, at 0 K", "program": "dft", "known_error": "In our tests of r²SCAN on nine mostly stiff crystals without moments, the gap's dE/d ln V was on average 1.0 eV from the measured one and its dE/dP 7 meV per GPa, though a soft crystal's error per GPa can be many times that."}, "caution": "The crystal's structure or ground state is in some doubt; see the notes after the results.", "values": {"gap_slope_with_pressure_meV_per_GPa": -73.2, "gap_slope_with_log_volume_eV": 2.47, "least_direct_gap_slope_with_log_volume_eV": 1.65, "hydrostatic_bulk_modulus_GPa": 33.7}, "structure": {"cell": {"a": 5.279, "b": 7.351, "c": 7.458, "beta": 128.67}, "sites": [["Sr", "2a", 0, 0.2412, 0], ["Se", "2a", 0.0123, 0.2088, 0.4639], ["Se", "2a", 0.3176, 0.4052, 0.7881], ["Se", "2a", 0.607, 0.1036, 0.4906]], "relaxed_in": "r²SCAN+rVV10", "starting_structure": "a calculated one from the Alexandria database"}, "ground_state": {"method": "r²SCAN+rVV10", "program": "dft", "energy_above_hull_meV_per_atom": 45, "band_gap_eV": 0.71, "magnetic_order": "none"}, "notes_on_the_results": {"notes": ["With 2% less and more volume (steps of 0.02 in ln V), and the shape and atoms relaxed, the pressure changes by +0.71 and −0.64 GPa, which is a bulk modulus of 33.7 GPa. Each 1% of volume changes a by 0.32%, b by 0.43% and c by 0.27%, and the angles too.", "The r²SCAN+rVV10 gap changes by −51 meV when squeezed and by +48 meV when stretched, so dE/d ln V is 2.47 eV and dE/dP is −73.2 meV per GPa.", "The least direct gap changes by −34 meV when squeezed and by +32 meV when stretched, so its dE/d ln V is 1.65 eV and its dE/dP is −48.8 meV per GPa.", "The remaining notes are on the crystal's structure and ground state.", "Another structure of this formula, one built by analogy with a form of BaSe₃, in space group P-42_1m, lies 13 meV per atom below the crystal.", "At its size, the gap in r²SCAN+rVV10 is typically 20 to 40% too narrow, by our tests, and can be under half the real one."]}, "run_times": {"this_property": ["r²SCAN+rVV10 relaxation in a fixed cell, 9 runs (8 atoms, 168 k-points): from 13 s (3 steps) to 54 s (6 steps) on 16 vCPUs, summing to 4.4 min.", "r²SCAN+rVV10 single point with band energies, 2 runs (8 atoms, bands at 70 k-points): 31 s (40 k-points) and 32 s (45 k-points) on 4 vCPUs (Intel Xeon).", "r²SCAN+rVV10 single point with band energies (8 atoms, 45 k-points, bands at 70 k-points): 17 s on 16 vCPUs (Intel Xeon).", "Together these used 80 vCPU-minutes."]}}